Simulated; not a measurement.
{"formula": "BaTiO3", "space_group": "P4mm", "property": "a calculation that gave no result", "of": "the paramagnet's gap, local moments and mass enhancement, from its d electrons' repulsion", "method": {"name": "DFT+DMFT, starting from the crystal as relaxed in r²SCAN", "program": "Quantum ESPRESSO 7.5", "settings": {"double_counting": "following", "kelvin": 600, "anion_u": true}, "in_general": "Dynamical mean-field theory solves open d shells' density–density repulsion by quantum Monte Carlo, without magnetic order, spin–orbit coupling or correlations between atoms. It starts from DFT, with a fixed U lowering anions' p levels. U is from linear response (±0.5 eV), and J 70% of the atom's. Gaps are mostly within 1 eV of measurement (Fe₂O₃'s is nearly doubled), γ within about threefold. Some Mott insulators stay metallic. Its bands are r²SCAN's, or PBEsol's if that loop fails, lets a d count run away or loses a high spin. In our tests its gaps on r²SCAN's and PBEsol's bands differed by up to about 0.8 eV, either way. On r²SCAN's its γ was lower in 9 of 10 metals, typically by 15%, and so further below measurement in 8. On r²SCAN's bands over a third of the high-spin oxides of Mn, Fe and Co didn't settle, and so got no values. On PBEsol's, the fluoride MnF₂'s gap is 2 to 4 eV too narrow. Quantum ESPRESSO gives the bands and U. TRIQS gives the orbitals and lattice sums, and w2dynamics the Monte Carlo, which TRIQS repeats. Our own scripts run the loop, fit the self-energy, and derive gaps, masses and γ."}, "notes": ["Its times may leave out other runs that it had begun."], "structure": {"cell": {"a": 3.972, "c": 4.113}, "sites": [["Ba", "1a", 0, 0, 0], ["Ti", "1b", 0.5, 0.5, 0.4819], ["O", "1b", 0.5, 0.5, 0.0391], ["O", "2c", 0.5, 0, 0.5221]], "relaxed_in": "r²SCAN", "starting_structure": "a measured one from the Crystallography Open Database"}, "notes_on_the_results": {"notes": ["In PBEsol without spin, the d shell of Ti has under 0.25 states in the nearest 1.5 eV of the filled bands or of the empty ones. That is this method's cut-off, so it finds no open shell to correlate."]}, "run_times": {"this_calculation": ["Quantum ESPRESSO, PBEsol ground state with its orbital projections (5 atoms): 9 s on 16 vCPUs (AMD EPYC)."]}}